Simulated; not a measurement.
{"formula": "MgNi5As3", "space_group": "Cmcm", "property": "Bader charges", "method": {"name": "r²SCAN, with Bader's analysis of the density", "program": "our DFT code", "known_error": "In our tests on over 100 crystals, our DFT code's and VASP's mean charges of an element differed by 0.01 e in the median, and by about 0.3 e at most, in perchlorates, where our DFT code's match a calculation with all the electrons."}, "notes": ["Sites are numbered by element in the order of the structure's list, and are given only where an element's atoms differ by 0.05 e or more.", "A Bader charge is not an oxidation state: in a salt it's usually smaller, and in an alloy it also counts how the atoms share the space.", "Our own script averages the atoms' charges, and gives any maximum of the density on a bond between two like atoms of a non-metal or metalloid to those atoms.", "Electrons between the atoms, as in an electride, count as an atom's unless the density has a maximum there."], "values": {"mean_charges_e": {"Mg": 1.64, "Ni": -0.01, "As": -0.53}, "charges_of_unlike_sites_e": {"Ni1": 0.0, "Ni2": 0.12, "Ni3": -0.14, "As1": -0.42, "As2": -0.59}, "mean_basin_volumes_Å3": {"Mg": 7.0, "Ni": 12.1, "As": 20.3}}, "structure": {"cell": {"a": 3.57, "b": 12.417, "c": 11.605}, "sites": [["Mg", "4c", 0, 0.084, 0.25], ["Ni", "4a", 0, 0, 0], ["Ni", "8f", 0, 0.1961, 0.562], ["Ni", "8f", 0, 0.4479, 0.1437], ["As", "4c", 0, 0.8628, 0.25], ["As", "8f", 0, 0.3788, 0.5514]], "relaxed_in": "r²SCAN", "starting_structure": "a calculated one from the Alexandria database"}, "ground_state": {"method": "r²SCAN", "program": "our DFT code", "energy_above_hull_meV_per_atom": 46, "magnetic_order": "none"}, "run_times": {"this_property": ["Our DFT code, r²SCAN single point with Bader charges (18 atoms, 432 k-points): 19 s on 16 vCPUs (AMD EPYC)."]}}